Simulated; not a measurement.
{"formula": "ScNiRh2B", "space_group": "P4/mmm", "property": "relaxed structure and formation energy", "method": {"name": "r²SCAN", "program": "dft", "known_error": "On alloys and other crystals with few anions or none in our tests, it missed measured formation enthalpies by 0.05 eV per atom and volumes by 1.5% on average. Its competing phases and elements may have used any of our builds. Put on one zero, their energies agreed within 0.13 meV per atom in nine of ten, but about one magnetic run in fifty ended in another state."}, "notes": ["A learned potential took the relaxation's first steps, and DFT finished it. No distortion of lower symmetry was looked for, except any that an order of spins or orbitals brings, so the crystal may be unstable against one.", "The hull is built from a list of measured and predicted phases of these elements, in the same method. Most of those were relaxed by a learned potential and then loosely by DFT, which in a few left the potential's cell as it was.", "In our tests the cohesive energies of 22 transition metals missed by 0.4 eV per atom on average, and a compound carries its elements' errors in proportion.", "The states at the Fermi level are averaged over about 0.1 eV."], "structure": {"cell": {"a": 4.1, "c": 3.856}, "sites": [["Sc", "1a", 0, 0, 0], ["Ni", "1c", 0.5, 0.5, 0], ["Rh", "2e", 0, 0.5, 0.5], ["B", "1d", 0.5, 0.5, 0.5]], "relaxed_in": "r²SCAN", "before_relaxation": {"source": "a calculated one from the Open Quantum Materials Database", "space_group": "P4/mmm", "cell": {"a": 4.127, "c": 3.887}, "sites": [["Sc", "1a", 0, 0, 0], ["Ni", "1c", 0.5, 0.5, 0], ["Rh", "2e", 0, 0.5, 0.5], ["B", "1d", 0.5, 0.5, 0.5]]}}, "values": {"formation_energy_eV_per_atom": -0.746, "energy_above_hull_meV_per_atom": 0, "cohesive_energy_eV_per_atom": 5.9, "band_gap_eV": 0.0, "states_at_fermi_level_per_eV_per_atom": 0.04, "unenhanced_sommerfeld_coefficient_mJ_per_K2_per_mol_of_atoms": 0.1, "density_g_per_cm3": 8.21, "volume_Å3_per_atom": 12.96, "magnetic_order": "none", "dimensions_of_bonding": 3, "is_polar": false, "nearest_neighbours_Å": {"Ni–B": 1.93, "Rh–B": 2.05, "Sc–Rh": 2.81}, "neighbours": {"Sc": "8 Rh at 2.81 Å and 4 Ni at 2.90 Å [cuboctahedron]", "Ni": "2 B at 1.93 Å (180° apart), 8 Rh at 2.81 Å and 4 Sc at 2.90 Å", "Rh": "2 B at 2.05 Å (180° apart), 4 Sc at 2.81 Å, 4 Ni at 2.81 Å and 4 Rh at 2.90 Å", "B": "2 Ni at 1.93 Å and 4 Rh at 2.05 Å [BNi₂Rh₄ octahedron]"}, "shortest_distances_of_other_pairs_Å": {"Sc–Sc": 3.86, "Ni–Ni": 3.86}, "lowest_mixture_of_other_formulas": [{"formula": "ScRh3B", "space_group": "Pm-3m", "share_of_atoms": 0.412, "formation_energy_eV_per_atom": -0.801, "structure_is_from": "the Materials Project"}, {"formula": "Sc3Ni20B6", "space_group": "Fm-3m", "share_of_atoms": 0.29, "formation_energy_eV_per_atom": -0.429, "structure_is_from": "the Materials Project"}, {"formula": "Sc3Rh5B2", "space_group": "P4/mbm", "share_of_atoms": 0.275, "formation_energy_eV_per_atom": -0.943, "structure_is_from": "the Materials Project"}, {"formula": "Sc2Rh6B", "space_group": "Fm-3m", "share_of_atoms": 0.022, "formation_energy_eV_per_atom": -0.808, "structure_is_from": "OQMD"}], "energy_above_that_mixture_meV_per_atom": -13}, "notes_on_the_results": {"notes": ["The formation energy is relative to hcp Sc (ferromagnetic in r²SCAN, unlike the real metal; the moments lower that metal by about 40 meV per Sc atom), ferromagnetic fcc Ni, fcc Rh and α-rhombohedral B.", "Another structure of this formula, one from our own calculations in space group Pmma, lies 5 meV per atom above the crystal, which counts as a tie, and has nearly the same volume.", "The relaxed crystal is itself among the listed phases, one from OQMD.", "No lower state came from starting with parallel spins.", "Its electrons could fill whole bands, but these overlap the next by at least 0.77 eV."]}, "run_times": {"relaxation_and_ground_state": ["The learned potential PET-OMat, first guess at the structure, which DFT may not use (5 atoms): 8 s on 4 vCPUs (Intel Xeon).", "r²SCAN single point, 5 runs (5 atoms): from 4 s (490 k-points, light settings) to 16 s (1,296 k-points) on 4 vCPUs, summing to 44 s.", "r²SCAN relaxation (5 atoms, 588 k-points, 5 steps): 8 s on 4 vCPUs (AMD EPYC 9R45).", "r²SCAN single point with band energies (5 atoms, 640 k-points, bands at 307 k-points): 5 s on 4 vCPUs (Intel Xeon 6975P-C).", "Together these used 4.3 vCPU-minutes."]}}